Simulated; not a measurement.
{"material": "amorphous Ta₂O₅", "defect": "interstitial H", "method": "These results are calculated by density functional theory, in the hybrid HSE06 unless a key names another functional. The film is modelled by 6 periodic cells, with no surface, which were chosen from 8 for a low energy and a wide gap. First the learned potential PET-MAD-S 1.6 quenched them from the melt at about 70 K/ps, with springs to keep hot anions from pairing. r²SCAN then aged each by keeping whichever of over 100 local disturbances lowered it, and r²SCAN+rVV10 relaxed it to zero stress. Plain r²SCAN then relaxed its atoms once more. Each site is a random hollow of a cell. The film only relaxes about the defect, and isn't melted or annealed with it, so an impurity that was there during growth may be bonded otherwise. The search can move the defect by a bond or more, and to another place at each charge. Our plane-wave PAW DFT code relaxed each charge at fixed volume and spin, first in r²SCAN (500 eV) from distorted starts and from the neighbouring charges' structures, and then in HSE06 (450 eV) from the best of those, at Γ. Spin–orbit coupling and zero-point motion are left out. Charged cells have Kumagai and Oba's correction, and vertical levels that of Gake et al., both in our own code, with the film's dielectric constants from perturbation theory in r²SCAN, at Γ in one to three of its cells.", "known_error": "In our tests, mostly on vacancies, H and main-group guests in oxides and nitrides, a site's thermodynamic level in HSE06 moved by 0.05 eV in VASP at the same structures (root mean square), by 0.2 in a cell four times as large, and by 0.2 with 60% more starts, which moved a mean of six sites by 0.1. Most hardly moved, and a few by 1 eV or more. Those starts moved HSE06's vertical levels by 0.4 eV, and formation energies in both HSE06 and r²SCAN by 0.2, apart from two sites in Si₃N₄. Where we compared them, HSE06's gaps of such cells lay from about 1.5 eV under measured ones (SiO₂ and AlN) to about 1 over (Nb₂O₅), so whether a level near an edge is in a real film's gap isn't settled.", "check_against_measurements": "In HSE06, eleven vertical levels in amorphous oxides were 0.9 eV from measured absorption, photoemission and detrapping energies (root mean square), which misses our bar of 0.6, though an absorption also has the attraction that these leave out. The error in a change was 1.2 eV, against 2.1 for predicting none. HSE06's thermodynamic levels in two silicate glasses failed against redox potentials in melts: under 80% of pairs were in order, and changes were worse than predicting none. A melt compensates each charge and these cells don't, and the errors follow the defect's charge, by about 1 eV for each unit.", "definitions": "A level is the Fermi level at which two relaxed charges are equal in energy, whatever barrier lies between them. A vertical level keeps the atoms of its first charge, and has no attraction between electron and hole. Each method's edges are its own highest filled and lowest empty levels of the same cell with nothing added. They can be tail states, and they and the film's own traps can lie on the miscoordinated atoms that a fast quench leaves. U is the level at which a charge gains an electron less that at which it loses one. It is given only at sites where every carrier is on or beside the defect, so its mean needn't be the difference of the mean levels. A carrier counts as spread if under about half of it lies in a sphere of 15 atoms' volume. So small a cell can't hold a shallow, hydrogen-like state. A state with no unpaired electron is spin-restricted. Each method has its own state of each charge, which is the lowest that it found, except that one with a spread carrier has to be 0.7 eV lower to count, and one with a carrier trapped elsewhere 0.5 eV. Charges that weren't tried can be lower, as the film itself can trap further carriers. A bond is any contact within 0.45 Å of the covalent radii's sum that no third atom bridges at over 80°. Formation energies have the Fermi level at the method's own valence edge, and exchange atoms with H₂ molecules. They leave out what the glass itself gained, where undoing the defect shows a gain. An atom's spin or share is that in its Voronoi cell.", "charges_tried": ["+1", "0", "−1"], "site": "5 of 12", "place_angstrom": [5.71, -0.07, 0.19], "the_host_cells_atoms_by_number_of_bonds_in_r2scan": {"O": {"2": 46, "3": 28, "4": 1}, "Ta": {"5": 4, "6": 22, "7": 4}}, "structure_before_relaxing_made_from_the_r2scan_host": {"lattice_angstrom": [[11.188, -0.169, 0.145], [-0.169, 11.082, -0.002], [0.145, -0.003, 11.201]], "positions_angstrom": {"O1": [6.1, 0.51, 3.44], "O2": [3.11, 2.19, 7.35], "O3": [4.38, 4.87, 0.02], "O4": [6.13, 5.09, 5.58], "O5": [0.82, 10.47, 2.0], "O6": [4.6, 9.61, 4.82], "O7": [9.09, 10.78, 1.97], "O8": [0.57, 0.98, 8.39], "O9": [0.73, 4.13, 7.54], "O10": [9.71, 7.68, 3.4], "O11": [3.5, 2.63, 1.59], "O12": [9.59, 8.35, 9.29], "O13": [4.01, 9.97, 1.25], "O14": [8.76, 10.92, 9.41], "O15": [4.6, 9.09, 10.07], "O16": [3.33, 5.51, 2.93], "O17": [3.1, 0.1, 9.02], "O18": [5.71, 1.5, 1.23], "O19": [4.59, 2.23, 10.13], "O20": [6.05, 4.83, 8.09], "O21": [6.39, 0.8, 9.21], "O22": [9.71, 0.14, 6.88], "O23": [9.81, 6.3, 5.38], "O24": [10.11, 3.0, 6.06], "O25": [3.86, 6.84, 5.2], "O26": [0.37, 4.98, 4.87], "O27": [10.15, 3.55, 3.37], "O28": [6.95, 10.17, 12.5], "O29": [2.79, 3.98, 9.33], "O30": [-0.03, 6.55, 7.56], "O31": [8.14, 2.35, 8.05], "O32": [9.14, 8.61, 0.85], "O33": [0.93, 9.66, 8.52], "O34": [7.57, 3.11, 5.21], "O35": [7.09, 9.66, 7.77], "O36": [0.01, 6.6, 10.35], "O37": [0.49, 1.55, 3.14], "O38": [0.89, 6.17, 2.88], "O39": [8.79, 1.08, 3.94], "O40": [1.52, 7.44, 5.15], "O41": [5.89, 5.18, 2.36], "O42": [2.36, 9.25, 3.44], "O43": [8.45, 7.59, 7.0], "O44": [1.82, 1.86, 10.88], "O45": [2.09, 7.64, 9.39], "O46": [1.74, 10.23, 5.74], "O47": [2.69, 7.3, 1.06], "O48": [7.92, 6.28, 9.79], "O49": [4.79, 10.83, 7.16], "O50": [7.19, 0.45, 6.14], "O51": [6.9, 3.79, 10.48], "O52": [0.43, 8.21, 1.3], "O53": [1.65, 4.66, 0.56], "O54": [2.71, 4.32, 5.5], "O55": [5.72, 6.98, 11.16], "O56": [10.16, 5.57, 1.59], "O57": [7.99, 1.14, 0.3], "O58": [3.09, 0.8, 3.71], "O59": [7.5, 2.82, 2.52], "O60": [0.53, 1.07, 5.44], "O61": [8.24, 5.35, 3.58], "O62": [7.25, 9.03, 10.39], "O63": [5.06, 3.07, 3.88], "O64": [3.33, 8.65, 7.23], "O65": [7.87, 9.23, 5.02], "O66": [10.68, -0.37, -0.19], "O67": [5.18, 7.85, 2.11], "O68": [5.91, 7.12, 8.54], "O69": [3.61, 5.64, 7.52], "O70": [5.64, 2.48, 7.24], "O71": [10.62, 9.77, 4.23], "O72": [2.04, 9.85, 10.88], "O73": [10.64, 8.9, 6.71], "O74": [8.71, 4.79, 7.34], "O75": [5.92, 7.94, 6.22], "Ta76": [8.67, 10.23, 11.2], "Ta77": [4.54, 1.67, 2.87], "Ta78": [6.48, 2.0, 10.72], "Ta79": [6.83, 4.14, 3.71], "Ta80": [2.9, 3.38, -0.1], "Ta81": [3.0, 8.69, 5.35], "Ta82": [2.57, 3.99, 7.44], "Ta83": [1.21, 0.3, 10.06], "Ta84": [7.77, 7.99, 8.67], "Ta85": [10.18, 5.46, 3.55], "Ta86": [0.65, 6.26, 0.85], "Ta87": [8.11, 0.46, 7.83], "Ta88": [3.06, 9.19, 9.05], "Ta89": [5.53, 8.94, 0.55], "Ta90": [11.35, 10.69, 7.07], "Ta91": [5.21, 6.3, 6.72], "Ta92": [6.24, 5.57, 9.9], "Ta93": [4.51, 6.12, 1.58], "Ta94": [7.18, 3.6, 6.96], "Ta95": [10.26, 9.18, 2.29], "Ta96": [4.57, 1.22, 8.19], "Ta97": [10.3, 2.02, 4.45], "Ta98": [7.61, 0.88, 2.38], "Ta99": [10.47, 4.8, 6.7], "Ta100": [0.14, 7.77, 8.89], "Ta101": [9.44, 8.26, 5.37], "Ta102": [1.36, 0.01, 3.9], "Ta103": [2.2, 5.79, 4.43], "Ta104": [6.16, 9.85, 5.91], "Ta105": [2.3, 9.15, 1.49], "H106": [5.71, -0.07, 0.19]}}, "gap_in_hse06_ev": 4.89, "gap_in_r2scan_ev": 3.77, "levels": [{"charges": "+1/0", "above_valence_edge_in_hse06_ev": 4.29, "below_conduction_edge_in_hse06_ev": 0.6, "above_valence_edge_in_r2scan_ev": 3.44, "notes_on_hse06": ["Here the spin changes on the atoms beside the H, and hardly on the H itself."]}, {"charges": "0/−1", "above_valence_edge_in_hse06_ev": 3.51, "below_conduction_edge_in_hse06_ev": 1.38, "above_valence_edge_in_r2scan_ev": 2.59, "notes_on_hse06": ["Here the spin changes on the atoms beside the H, and hardly on the H itself."]}, {"charges": "+1/−1", "above_valence_edge_in_hse06_ev": 3.9, "below_conduction_edge_in_hse06_ev": 0.99, "above_valence_edge_in_r2scan_ev": 3.01}], "vertical_levels": [{"from_charge": "0", "to_charge": "+1", "above_valence_edge_in_hse06_ev": 3.03, "below_conduction_edge_in_hse06_ev": 1.86}, {"from_charge": "−1", "to_charge": "0", "above_valence_edge_in_hse06_ev": 0.48, "below_conduction_edge_in_hse06_ev": 4.41}], "u_by_charge_in_hse06_ev": {"0": -0.78}, "states_in_hse06": [{"charge": "+1", "unpaired_electrons": 0, "carriers": "on or beside the defect", "lowest_of_the_charges_tried_at_fermi_levels": "below 3.90 eV", "formation_energy_in_hse06_ev": -3.3, "formation_energy_in_r2scan_ev": -2.45, "correction_included_in_hse06_ev": 0.08, "bonds_of_the_added_H": "O at 0.99 Å", "unpaired_electrons_tried_in_either_method": [0], "starts": {"HSE06": 1, "r²SCAN": 22}, "largest_force_ev_per_angstrom": 0.037, "relaxed_positions_of_atoms_that_moved_over_0.15_angstrom": {"O11": [3.41, 2.79, 1.59], "Ta77": [4.41, 1.83, 2.8], "Ta104": [6.19, 9.81, 6.05], "H106": [5.55, -0.4, 3.69]}}, {"charge": "0", "unpaired_electrons": 1, "carriers": "on or beside the defect", "formation_energy_in_hse06_ev": 0.99, "formation_energy_in_r2scan_ev": 0.99, "bonds_of_the_added_H": "O at 0.96 Å", "atoms_with_most_spin": [{"atom": "Ta89", "spin": 0.66, "from_the_added_atom_angstrom": 2.7, "bonds": "O at 1.93, O at 1.99, O at 2.02, O at 2.02, O at 2.17, O at 2.23 Å"}], "unpaired_electrons_tried_in_either_method": [1], "starts": {"HSE06": 1, "r²SCAN": 21}, "largest_force_ev_per_angstrom": 0.033, "relaxed_positions_of_atoms_that_moved_over_0.15_angstrom": {"O3": [4.2, 4.79, 0.21], "O11": [3.4, 2.48, 1.58], "O13": [3.92, 10.37, 1.17], "O15": [4.52, 8.89, 10.1], "O41": [5.83, 5.45, 2.49], "O45": [2.05, 7.52, 9.27], "O47": [2.49, 7.03, 0.89], "O48": [8.07, 6.32, 9.76], "O53": [1.43, 4.48, 0.56], "O55": [5.81, 6.9, 11.29], "O67": [4.35, 8.14, 1.83], "O72": [2.04, 9.69, 10.9], "Ta92": [6.42, 5.65, 9.93], "Ta105": [2.38, 8.92, 1.48], "H106": [3.85, -0.08, 0.48]}}, {"charge": "−1", "unpaired_electrons": 0, "lowest_of_the_charges_tried_at_fermi_levels": "above 3.90 eV", "formation_energy_in_hse06_ev": 4.5, "formation_energy_in_r2scan_ev": 3.58, "correction_included_in_hse06_ev": 0.04, "bonds_of_the_added_H": "Ta at 1.79, Ta at 2.25 Å", "unpaired_electrons_tried_in_either_method": [0], "starts": {"HSE06": 1, "r²SCAN": 16}, "largest_force_ev_per_angstrom": 0.048, "relaxed_positions_of_atoms_that_moved_over_0.15_angstrom": {"O13": [3.88, 10.32, 1.24], "O15": [4.5, 8.9, 10.09], "O21": [6.4, 0.91, 9.04], "O28": [7.01, 10.13, 12.66], "O41": [5.85, 5.42, 2.45], "O45": [2.02, 7.53, 9.24], "O47": [2.56, 7.13, 0.89], "O55": [5.87, 6.96, 11.31], "O67": [4.49, 8.13, 1.88], "Ta89": [5.5, 9.23, 0.47], "Ta105": [2.5, 9.05, 1.51], "H106": [5.64, -0.23, -0.28]}}]}